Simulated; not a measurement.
{"formula": "YN", "space_group": "P6_3/mmc", "property": "dielectric response", "method": {"name": "r²SCAN perturbation theory, at 0 K", "program": "dft", "known_error": "In our tests against measurements, in r²SCAN, electronic permittivities of main-group and closed-shell compounds were typically 4% too high (65 crystals), and static ones from 20 to 40 were 16% off (20, mostly measured at room temperature)."}, "notes": ["In our tests on crystals that have gaps under 1.5 eV and no Pb or Bi, the electronic permittivity was up to 40% off.", "The indices and the reflectance, at normal incidence, hold well below the gap and above the vibrations, and the polarisability is by Clausius and Mossotti's relation. A single permittivity is a mean over directions, and the single index and the reflectance follow from the mean electronic permittivity. The principal indices are listed lowest first, and the birefringence is their spread.", "Tensors have x along a and y in the plane of a and b, and a Born tensor is that of the atom at its site's listed position, with a row for each direction of the field.", "The listed frequencies are harmonic, at Γ and transverse, with each degenerate set given once. Stability away from Γ wasn't calculated.", "The remaining notes are on the crystal's structure and ground state.", "The gap in r²SCAN is typically 20 to 30% too narrow, by our tests."], "caution": "Some of these results are doubtful; see the notes after them.", "values": {"static_permittivity": 35.7, "electronic_permittivity": 6.31, "ionic_permittivity": 29.4, "refractive_index": 2.51, "principal_refractive_indices": [2.424, 2.424, 2.678], "birefringence": 0.254, "reflectance_below_the_gap": 0.185, "electronic_polarisability_Å3_per_formula_unit": 5.23, "static_permittivity_tensor": [[12.0, 0, 0], [0, 12.0, 0], [0, 0, 83.0]], "electronic_permittivity_tensor": [[5.88, 0, 0], [0, 5.88, 0], [0, 0, 7.17]], "born_charges_e": [{"site": "Y", "mean": 3.45, "tensor": [[3.12, 0, 0], [0, 3.12, 0], [0, 0, 4.1]]}, {"site": "N", "mean": -3.45, "tensor": [[-3.12, 0, 0], [0, -3.12, 0], [0, 0, -4.1]]}], "infrared_active_frequencies_cm-1": [162, 433], "permittivity_that_each_adds": [25.3, 4.1], "other_optical_frequencies_cm-1": [187, 234, 415, 438], "highest_polar_longitudinal_frequency_cm-1": 619}, "structure": {"cell": {"a": 4.019, "c": 4.904}, "sites": [["Y", "2c", "1/3", "2/3", 0.25], ["N", "2d", "1/3", "2/3", 0.75]], "relaxed_in": "r²SCAN", "starting_structure": "a calculated one from the Materials Project"}, "ground_state": {"method": "r²SCAN", "program": "dft", "energy_above_hull_meV_per_atom": 105, "magnetic_order": "none"}, "notes_on_the_results": {"notes": ["The k-mesh may be coarse for the vibrations. It wasn't refined further, since a small error in their forces would change the static permittivity by under 4%.", "The least direct gap is only 1.37 eV in r²SCAN, whose gaps are usually too narrow, so the electronic permittivity and the figures that grow with it may be too large. In our tests r²SCAN's ε∞ was 7% above measurement in GaAs, but 29% in Cu₂O, whose band edge has d states.", "Of the 29.4 that the ions add to the mean permittivity, 25.3 comes from the vibration at 162 cm⁻¹ (kinetic energy 86% N and 14% Y) and 4.10 from that at 433 cm⁻¹ (86% N and 14% Y). The polar vibrations' mean frequency, weighted by what each adds and taken over inverse squares, is 173 cm⁻¹.", "The lowest optical vibration's kinetic energy is 86% N and 14% Y, and the highest one's 95% N.", "The structure's symmetry forbids piezoelectricity.", "The remaining notes are on the crystal's structure and ground state.", "The crystal lies 105 meV per atom above another structure of this formula, a measured one (COD 1538753) in space group Fm-3m."]}, "run_times": {"this_property": ["r²SCAN DFPT Γ-point phonons, permittivity and Born charges with their ground state (4 atoms, 448 k-points, further k-points of its own for the field's response): 26 s on 4 vCPUs (AMD EPYC)."]}}